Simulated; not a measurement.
{"formula": "CsOsO4", "space_group": "I4_1/a", "property": "magnetic ground state among collinear orders", "method": {"name": "r²SCAN", "program": "dft", "known_error": "On insulators without a U in our tests, it told rightly whether a magnet has a net moment or is an antiferromagnet in 124 of 135, missed measured ordered moments by 0.4 μB on average, and gave an order to 9 of 22 that really have none. Its competing phases and elements may have used any of our builds. Put on one zero, their energies agreed within 0.13 meV per atom in nine of ten, but about one magnetic run in fifty ended in another state."}, "notes": ["The moments are spins alone, and a site's is that within a sphere whose radius is about 0.4 of its atom's shortest bond.", "The values with spin–orbit coupling rest on a further run, with no atom moved and the spins started along c. All the others leave it out."], "caution": "Some of these results are doubtful; see the notes after them.", "values": {"magnetic_order": "antiferromagnetic", "kind_of_order_is_decided_in_this_method": true, "net_moment_μB_per_formula_unit": 0.0, "site_moments_μB": {"Os": [0.3, -0.3], "O": [0.1, -0.1]}, "with_spin_orbit": {"sizes_of_spin_moments_μB": {"Os": 0.29}}, "without_it_on_the_same_k_points": {"sizes_of_spin_moments_μB": {"Os": 0.3}}, "list_of_orders": [{"order": "the ground state's order (spins opposed in all of the Os–Os pairs at 4.62 Å and none at 6.11 Å)", "energy_meV_per_magnetic_atom": -2.0}, {"order": "spins opposed in 3/4 of the Os–Os pairs at 4.62 Å and half at 6.11 Å", "energy_meV_per_magnetic_atom": -1.7}, {"order": "spins opposed in half of the Os–Os pairs at 4.62 Å and all at 6.11 Å", "energy_meV_per_magnetic_atom": -1.3}, {"order": "spins opposed in 1/4 of the Os–Os pairs at 4.62 Å and half at 6.11 Å", "energy_meV_per_magnetic_atom": -1.0}, {"order": "parallel spins", "energy_meV_per_magnetic_atom": 0}]}, "structure": {"origin_choice": 2, "cell": {"a": 6.109, "c": 13.887}, "sites": [["Cs", "4a", 0, 0.25, 0.125], ["Os", "4b", 0, 0.25, 0.625], ["O", "16f", 0.0898, 0.0222, 0.6892]], "relaxed_in": "r²SCAN", "starting_structure": "a calculated one, made by putting other elements into a structure from the Materials Project or the Crystallography Open Database and relaxing it with the learned potential PET-OMat"}, "ground_state": {"method": "r²SCAN", "program": "dft", "energy_above_hull_meV_per_atom": 0}, "notes_on_the_results": {"notes": ["By their coarse meshes of k-points, the list's energies can be several meV off.", "Spins are opposed in all of the Os–Os pairs at 4.62 Å and in none at 6.11 Å. The spins form alternating (001) layers, 3.5 Å apart.", "This is the lowest state found from seven collinear starts. The list's distances and energies, per Os, are from rougher runs with fewer k-points, on the structure relaxed from parallel spins. With the full k-points, and relaxed only where that promised a gain, this state lies 2.0 meV per Os below parallel spins. Relaxing this order promised next to no gain, so its structure is the one to which the parallel start relaxed. The list leaves out further states, from −1.0 up.", "Where a spin is spread over several atoms, as here, the gap in r²SCAN was typically about half of HSE06's in our tests."]}}